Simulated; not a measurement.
{"material": "amorphous Ge₃₆Sn₅Te₅₉", "family": "selector and phase-change alloys", "design": {"base": "Te", "second": "Ge", "second_percent": 36, "third": "Sn", "third_percent": 5, "fourth": null, "fourth_percent": 0}, "nominal_atomic_percent": {"Ge": 36.0, "Sn": 5.0, "Te": 59.0}, "method": "One cell of this glass, which learned potentials quenched from the melt and DFT then relaxed. One cell's values scatter about the glass's. The melts were cooled under a load, which was chosen to bring six trial glasses near their measured densities. So fast a quench leaves more disorder than a real glass has, and the composition may really crystallise or unmix. VASP then calculated the cells in r²SCAN+rVV10 at one k-point, without spin. A cell counts as relaxed if no force is over 0.15 eV/Å. A learned potential proposes how the ions follow a strain or a field, and directions in which it slides are pinned. That can leave one cell's modulus a fifth too high. The moduli are Voigt's averages, an upper bound. Neighbours are counted within 0.4 Å of the sum of their covalent radii but not across four-membered rings, and their means are over the atoms. The mean bond length averages each kind of bond's median. The formation energy is from the elements' crystals and molecules, whose runs had their own cutoff and k-meshes, with no correction. The electrons' responses are plain r²SCAN's. The spectrum is of independent electrons on a finer mesh, with the empty bands raised by HSE06's shift. Tauc's line is fitted where α is 100,000 to 400,000 per cm. The index is at 1550 nm, from that spectrum alone. The index leaves out the defects' absorption, below the Tauc gap or under 0.25 eV in r²SCAN. A nearly gapless cell's index can be a fifth from the others'.", "check_against_measurements": {"summary": "Against measurements on chalcogenide films and glasses, this method's mean error, and its root-mean-square error in a change, were: density 3% low and 4% (32 cases, and 1 with no value); Young's modulus 14% low and 20% (32 cases); index 7% high and 11% (18 cases); dielectric constant κ 4% high and 24% (8 cases, and 2 with no value); Tauc gap 22% low and 29% (27 cases). Over amorphous materials of all sorts, they were 1% high and 2% for 50 bond lengths, and 1% high and 13% for 53 coordination numbers. Between like materials the Tauc gap did no better than predicting no change. There were too few cases to judge dielectric constant κ. No formation energy or thermal conductivity was compared.", "properties": {"density": {"bar": "met", "least_change_taken_as_resolved": "10%"}, "Young's modulus": {"bar": "missed, with an error in a change of 20%, against a bar of 13% and 44% for predicting no change", "least_change_taken_as_resolved": "22%"}, "refractive index": {"bar": "missed, with an error in a change of 11%, against a bar of 3.5% and 22% for predicting no change", "least_change_taken_as_resolved": "13%"}, "mean bond length": {"bar": "missed, with an error in a change of 2.7% among films, against a bar of 2% and 22% for predicting no change", "least_change_taken_as_resolved": "4%"}, "mean coordination number": {"bar": "missed, with an error in a change of 13% (15% among films), against a bar of 10% and 69% for predicting no change", "least_change_taken_as_resolved": "17%"}}, "failed": {"Tauc gap, between like materials": "an error in a change of 29%, against a bar of 9% and 24% for predicting no change"}}, "atoms_in_the_cell": {"Ge": 36, "Sn": 5, "Te": 59}, "density_g_per_cm3": 5.602, "youngs_modulus_gpa": 27.333, "mean_coordination": 2.76, "mean_bond_length_angstrom": 2.77, "formation_energy_ev_per_atom": 0.033, "static_dielectric_constant": 34.438, "refractive_index": 4.844, "tauc_gap_ev": 0.419, "bulk_modulus_gpa": 19.505, "shear_modulus_gpa": 10.791, "electronic_dielectric_constant": 17.828, "hse06_gap_between_levels_at_gamma_ev": 0.801, "failures": [], "structure_from_the_learned_potential": {"cubic_cell_side_angstrom": 14.487, "positions_angstrom": {"Ge": [[9.137, 7.462, 5.745], [4.362, 6.042, 10.818], [0.116, 3.153, 7.256], [11.174, 5.635, 0.804], [11.614, 0.842, 5.348], [10.4, 6.858, 10.123], [8.295, 13.013, 4.133], [0.953, 6.257, 0.486], [5.738, 8.758, 1.35], [11.208, 3.906, 7.458], [0.629, 3.886, 3.086], [13.69, 12.003, 5.147], [1.465, 0.034, 9.507], [4.669, 3.839, 4.327], [5.535, 10.953, 5.376], [6.088, 11.862, 13.115], [6.929, 8.528, 11.61], [7.921, 4.311, 2.298], [12.789, 13.041, 12.871], [4.917, 13.643, 9.866], [0.679, 14.33, 2.13], [4.106, 5.569, 2.467], [7.96, 13.265, 14.275], [1.907, 13.009, 13.529], [2.181, 9.801, 5.632], [8.122, 0.937, 11.489], [4.301, 6.737, 6.922], [13.616, 9.846, 12.041], [12.204, 10.081, 8.293], [7.975, 2.254, 5.244], [11.741, 13.53, 2.11], [7.372, 4.555, 10.045], [1.416, 8.558, 9.067], [11.867, 9.334, 0.998], [9.676, 10.882, 4.571], [4.27, 1.581, 7.293]], "Sn": [[2.657, 2.655, 12.043], [12.187, 1.315, 9.942], [12.4, 2.552, 13.754], [4.518, 14.186, 3.779], [2.816, 9.725, 11.665]], "Te": [[6.299, 6.017, 1.014], [3.132, 8.013, 2.31], [5.707, 11.215, 10.495], [0.473, 11.864, 10.998], [6.951, 9.193, 3.763], [7.702, 9.832, 13.869], [9.274, 5.687, 7.873], [13.916, 0.491, 7.708], [9.664, 9.477, 9.641], [12.995, 4.174, 9.34], [12.18, 8.325, 6.156], [8.197, 9.607, 7.301], [13.544, 1.937, 1.97], [9.825, 7.655, 1.638], [6.079, 3.927, 6.616], [0.76, 8.904, 13.797], [7.064, 1.319, 13.838], [10.886, 14.438, 14.228], [14.196, 0.991, 12.082], [3.36, 13.356, 7.796], [2.68, 2.254, 5.046], [9.531, 3.588, 0.374], [2.535, 3.955, 1.065], [6.094, 6.907, 9.054], [2.044, 5.988, 9.674], [6.786, 14.028, 6.013], [3.818, 14.456, 12.116], [6.554, 1.125, 9.35], [9.681, 0.634, 3.317], [8.431, 6.258, 11.97], [8.843, 12.927, 11.071], [11.311, 12.506, 6.093], [4.181, 9.449, 7.323], [3.714, 11.054, 14.138], [6.431, 6.675, 5.126], [6.189, 2.306, 2.762], [14.331, 12.063, 1.062], [12.053, 6.362, 12.926], [11.235, 10.326, 12.939], [11.535, 12.945, 10.407], [0.667, 14.146, 4.737], [9.492, 4.577, 4.28], [14.366, 4.878, 12.912], [2.464, 2.571, 9.13], [1.64, 7.297, 4.805], [13.86, 10.201, 3.322], [13.375, 8.199, 10.047], [9.938, 2.753, 11.229], [9.921, 1.598, 7.417], [10.223, 11.317, 1.895], [14.439, 6.88, 7.086], [6.524, 12.623, 2.168], [13.391, 5.967, 2.311], [5.325, 3.941, 11.996], [12.615, 3.792, 5.302], [4.572, 7.654, 12.834], [2.982, 0.258, 1.085], [0.452, 11.005, 7.236], [3.347, 11.261, 3.763]]}}, "structure_relaxed_by_dft": {"cubic_cell_side_angstrom": 14.71, "positions_angstrom": {"Ge": [[9.156, 7.487, 6.064], [4.36, 6.016, 11.231], [0.038, 3.464, 7.421], [11.402, 5.665, 0.79], [11.773, 0.879, 5.296], [10.462, 6.829, 10.318], [8.458, 13.064, 4.004], [1.042, 6.25, 0.572], [5.88, 9.113, 1.471], [11.265, 3.952, 7.622], [0.593, 3.764, 3.013], [14.058, 12.313, 5.045], [1.448, 0.156, 9.523], [4.824, 3.969, 4.32], [5.915, 10.828, 5.727], [6.075, 12.072, 13.264], [6.892, 8.647, 11.781], [8.051, 4.402, 2.326], [12.973, 13.285, 13.045], [4.969, 13.968, 9.934], [0.783, 14.559, 2.004], [4.25, 5.664, 2.492], [7.963, 13.472, 14.432], [1.906, 13.262, 13.548], [2.342, 9.963, 5.883], [8.259, 0.916, 11.547], [3.907, 6.707, 7.559], [13.896, 9.984, 12.252], [12.299, 10.136, 8.602], [8.195, 2.422, 5.26], [11.946, 13.764, 2.054], [7.521, 4.508, 10.589], [1.326, 8.81, 9.29], [12.162, 9.437, 1.033], [9.975, 11.044, 4.531], [4.332, 1.853, 7.462]], "Sn": [[2.599, 2.645, 12.246], [12.314, 1.28, 9.895], [12.577, 2.543, 13.701], [4.405, 14.178, 4.062], [2.812, 9.71, 11.942]], "Te": [[6.457, 6.243, 1.122], [3.197, 8.026, 2.4], [5.828, 11.552, 10.589], [0.526, 11.996, 11.188], [7.375, 9.479, 3.755], [7.682, 10.019, 14.036], [9.206, 5.592, 8.122], [14.226, 0.693, 7.678], [9.837, 9.512, 9.833], [13.059, 4.268, 9.492], [12.24, 8.269, 6.56], [8.101, 9.472, 7.656], [13.806, 1.9, 1.676], [10.035, 7.756, 1.434], [6.2, 4.297, 6.521], [0.795, 8.92, 13.969], [7.148, 1.294, 13.915], [11.023, 14.641, 14.341], [14.411, 0.958, 12.04], [3.469, 13.851, 7.747], [2.788, 2.599, 5.206], [9.691, 3.669, 0.408], [2.674, 3.977, 1.124], [5.988, 6.813, 9.354], [2.083, 6.201, 9.854], [6.851, 13.495, 6.016], [3.861, 0.007, 12.211], [6.654, 1.225, 9.428], [9.734, 0.612, 3.389], [8.515, 6.484, 12.281], [9.112, 13.164, 11.026], [11.645, 12.82, 5.962], [3.917, 9.45, 7.889], [3.655, 11.272, 14.264], [6.514, 7.034, 5.278], [6.302, 2.43, 2.704], [14.378, 12.383, 0.864], [12.341, 6.302, 13.136], [11.586, 10.575, 13.256], [11.858, 13.033, 10.547], [0.759, 14.495, 4.616], [9.649, 4.582, 4.352], [0.014, 4.864, 13.153], [2.436, 2.728, 9.33], [1.572, 7.589, 4.929], [14.475, 10.581, 3.179], [13.411, 8.298, 10.333], [9.917, 2.873, 11.299], [10.08, 1.543, 7.384], [10.494, 11.437, 1.896], [14.705, 7.121, 7.306], [6.564, 12.944, 2.083], [13.613, 5.911, 2.368], [5.317, 3.896, 12.436], [12.755, 4.083, 5.524], [4.657, 7.735, 13.161], [3.176, 0.133, 1.116], [0.484, 11.283, 7.155], [3.738, 11.222, 4.029]]}}, "run_times": ["melt and quench on a learned NEP in LAMMPS, and an anneal on PET-MAD-S 1.6, 6 runs (100 atoms): 967 to 1,458 s each on 4 vCPUs (AMD EPYC).", "r²SCAN+rVV10 relaxation in VASP, 5 runs (100 atoms): 713 to 1,662 s each on 16 vCPUs (AMD EPYC).", "r²SCAN response to a field in VASP, with no result: 51 s on 16 vCPUs (Intel Xeon).", "r²SCAN+rVV10 elastic constants in VASP, 5 runs (100 atoms): 869 to 1,424 s each on 16 vCPUs (AMD EPYC).", "HSE06 levels in VASP, 3 runs (100 atoms): 170 to 241 s each on 16 vCPUs (AMD EPYC, Intel Xeon).", "r²SCAN optical spectrum in VASP, 3 runs (100 atoms): 288 to 615 s each on 16 vCPUs (AMD EPYC).", "r²SCAN response to a field in VASP, 2 runs (100 atoms): 3,245 to 3,403 s each on 16 vCPUs (AMD EPYC).", "r²SCAN+rVV10 force constants in VASP, 2 runs (100 atoms): 734 to 764 s each on 16 vCPUs (AMD EPYC)."]}